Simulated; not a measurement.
{"formula": "Ni4SnAs3", "space_group": "Imm2", "property": "optical response and colour of a metal", "method": {"name": "r²SCAN", "program": "dft", "known_error": "In our tests on 21 metals, its reflectance near 633 nm missed the measured one by 4 percentage points in the median, but by 19 to 28 in copper, TiN and AuAl₂, and in an earlier test by 38 in VN."}, "notes": ["The spectrum is that of independent particles, without local fields or spin–orbit coupling. The free electrons' damping isn't calculated, but taken as 0.1 eV. The transitions between bands are smeared by 0.1 eV, and their lifetimes, which would smooth peaks and dips, are left out.", "A reflectance is a flat surface's at normal incidence, and the colour is that of its mirror reflection in daylight. They and ε are means over polarisations. The film is free-standing and has that mean ε, and the sunlight is AM1.5G. The sphere is far smaller than the wavelength, and a value for a range is a mean over photon energy. The dip is the lowest clear local minimum from 390 to 750 nm, and its place is only rough.", "The lowest plasmon is taken as the first energy at which ε₁ rises through zero with an ε₂ under 2, or under 5 if that zero is sharp. The strongest peak of energy loss can lie far higher. Over 8 eV ε₁ often grazes zero, so the plasmon can be many eV wide, and another zero could have counted. Its energy hasn't been tested against measurement."], "values": {"unscreened_plasma_energy_of_free_electrons_eV": 5.29, "least_unscreened_plasma_energy_over_polarisations_eV": 4.68, "polarisation_of_plasmon_and_onset": "along a", "lowest_plasmon_eV": 18.5, "interband_onset_eV": null, "reflectance_percent": {"450 nm": 40, "550 nm": 55, "633 nm": 62, "650 nm": 63}, "permittivity_at_633_nm": {"ε1": -7.8, "ε2": 15}, "dip_in_reflectance": {"wavelength_nm": 440, "reflectance_percent": 39}, "interband_ε2": {"0.5 eV": 93, "0.75 eV": 46, "1 eV": 34, "1.25 eV": 28, "1.5 eV": 25, "2 eV": 15, "3 eV": 11, "5 eV": 10}, "plasmonic_quality_−ε1/ε2_at_633_nm": 0.51, "colour_CIELAB": {"L*": 79, "a*": 0, "b*": 15, "C*": 15}, "sunlight_absorbed_by_an_opaque_piece_percent": 37, "daylight_through_a_10_nm_film_percent": 32, "width_of_hyperbolic_range_eV": 0.0, "absorption_of_a_small_sphere_in_water_um2_per_um3": {"400 to 700 nm": 20, "700 to 1350 nm": 4.7}, "mean_interband_ε2_from_800_to_2500_nm": 40}, "structure": {"cell": {"a": 3.649, "b": 10.171, "c": 6.341}, "sites": [["Ni", "4d", 0, 0.124, 0], ["Ni", "4d", 0, 0.3661, 0.0488], ["Sn", "2a", 0, 0, 0.3594], ["As", "2b", 0, 0.5, 0.3512], ["As", "4d", 0, 0.2654, 0.6913]], "relaxed_in": "r²SCAN", "starting_structure": "a calculated one, made by putting other elements into a structure from the Materials Project or the Crystallography Open Database and relaxing it with the learned potential PET-OMat"}, "ground_state": {"method": "r²SCAN", "program": "dft", "energy_above_hull_meV_per_atom": 11, "magnetic_order": "none"}, "notes_on_the_results": {"notes": ["The free electrons' plasma energy is 5.29 eV (5.7 along a, 4.7 along b and 5.4 along c). The plasmon is given for light polarised along a, where the crystal conducts best. That polarisation's ε₁ first rises through zero at 2.68 eV, but with an ε₂ of 9.9 that is too damped to count as a plasmon. The lowest zero that is sharp, or has little loss, is the plasmon at 18.50 eV.", "Up to 8 eV, the mean ε₂ of the transitions between bands has a local peak of 15 at 3.8 eV. For light polarised along a, the ε₂ of the transitions between bands is already over 1 at 0.3 eV, the lowest energy that is looked at, so no onset is given. A clear window, in which it stays under 1 just above the plasmon, is looked for only where the plasmon lies under 5 eV.", "At 633 nm, depending on the polarisation, it reflects 64% along a, 56% along b and 65% along c, a contrast of 10 points by the unrounded values.", "Between 0.5 and 5 eV, a small sphere of it in water absorbs with its most prominent peak at 2.60 eV, where its cross-section for each volume is 26 μm² per μm³ and ε is −0.03 + 9.0i for the polarisation that absorbs most. By 5 eV that cross-section has risen further, to 54. The sphere's plasmon needs ε₁ near −3.5 and a small ε₂.", "From 3.75 eV to 4.34 eV, ε₁ is negative for one polarisation and positive for another, and that is the widest of several such stretches. But to count as hyperbolic it has to be larger in size than ε₂ in both, and no such range is 0.05 eV wide. Within that stretch it comes nearest at 4.00 eV, where ε is −4.0 + 15i along a, 4.0 + 16i along b and −1.5 + 14i along c."]}, "run_times": {"this_property": ["r²SCAN single point with independent-particle optics (8 atoms, 540 k-points, 270-point k-mesh for the optics, 124 bands, k·p interpolation between the k-points): 1.9 min on 4 vCPUs (AMD EPYC)."]}}